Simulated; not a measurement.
{"formula": "BaRhAsO6", "space_group": "P312", "property": "phonon spectrum", "method": {"name": "harmonic phonons by finite displacements in r²SCAN", "program": "The DFT code for the forces and phonopy 4.13 for the dynamical matrices, with our own scripts for the force constants, their interpolation and the sums", "known_error": "In our tests of r²SCAN on magnetic insulators, mostly with a U, the highest optical frequency at Γ, without any longitudinal shift, was typically 1% from the measured one and at worst 35% (17 crystals), and the entropy, which lacks the spins' part, up to 22% too low (4). Those tests had phonopy's usual interpolation, and not this one, which hasn't been tested against measurement. It's least sure for the softest sound waves, which it can make too stiff or too soft, and so for the displacements, above all in layers, chains or molecules."}, "notes": ["The force constants are from frozen waves at 6 distinct wavevectors, on a superlattice that is at least 10 Å across.", "Its magnetic state has less symmetry than its space group, as has any distortion that comes with it, which can split modes, and where it makes two kinds of one named point, the softer is listed.", "The LO–TO splitting is from Born charges and ε∞ found by perturbation theory with PBEsol+U, on the crystal as relaxed in PBEsol+U, with a U of 3.5 eV on Rh, so the longitudinal modes and the highest frequency are less sure than the rest.", "The optical frequencies at Γ are without the shift of the longitudinal modes.", "The sums over the modes are given whether or not the crystal survives to each temperature, and leave out anharmonicity, thermal expansion and the spins' part.", "An instability between the calculated wavevectors could be missed, as could a weak one to a uniform strain.", "The Debye temperature is that of a Debye spectrum with the same mean frequency, and can lie far from the usual one, which rests on the sound waves.", "The remaining notes are on the crystal's structure and ground state.", "r²SCAN can choose the wrong magnetic order, or give one to a crystal that really has none."], "caution": "The crystal's structure or ground state is in some doubt; see the notes after the results.", "structure": {"cell": {"a": 5.068, "c": 5.78}, "sites": [["Ba", "1a", 0, 0, 0], ["Rh", "1d", "1/3", "2/3", 0.5], ["As", "1f", "2/3", "1/3", 0.5], ["O", "6l", 0.3978, 0.016, 0.315]], "relaxed_in": "r²SCAN", "starting_structure": "a calculated one from the Alexandria database"}, "values": {"has_imaginary_modes": false, "highest_frequency_cm-1": 713, "optical_frequencies_at_gamma_cm-1": [90, 91, 122, 208, 224, 225, 250, 288, 333, 335, 351, 352, 431, 442, 503, 503, 550, 551, 561, 647, 666, 679, 681, 699], "highest_longitudinal_frequency_at_gamma_cm-1": 702, "frequencies_at_zone_boundary_cm-1": {"L": [48, 77, 77, 102, 124, 142, 217, 229, 241, 247, 255, 276, 310, 368, 386, 447, 476, 492, 550, 561, 597, 600, 623, 646, 665, 689, 690], "A": [58, 58, 73, 74, 101, 150, 209, 218, 218, 258, 280, 335, 337, 352, 353, 432, 443, 508, 509, 556, 557, 572, 646, 673, 674, 696, 713], "M": [60, 62, 87, 105, 126, 133, 219, 234, 237, 250, 255, 279, 311, 366, 386, 454, 475, 491, 557, 571, 574, 608, 618, 652, 676, 677, 695]}, "dispersion_cm-1": {"(ζ, 0, 0)": {"ζ = 0": [0, 0, 0, 91, 101, 122, 208, 224, 225, 250, 288, 334, 349, 352, 354, 438, 465, 503, 547, 551, 561, 595, 647, 666, 679, 681, 699], "ζ = 1/4*": [39, 63, 85, 87, 118, 142, 183, 228, 230, 249, 272, 319, 324, 361, 373, 453, 457, 504, 544, 560, 572, 602, 645, 649, 677, 679, 697], "ζ = 1/2": [60, 61, 87, 105, 126, 133, 220, 232, 237, 249, 254, 279, 310, 368, 384, 447, 475, 492, 559, 573, 574, 605, 617, 650, 676, 678, 696]}, "(ζ, ζ, 0)": {"ζ = 0": [0, 0, 0, 90, 101, 122, 208, 224, 225, 250, 288, 333, 350, 352, 355, 433, 468, 503, 548, 551, 561, 596, 647, 666, 679, 681, 699], "ζ = 1/3*": [70, 77, 108, 113, 120, 145, 200, 217, 225, 248, 268, 299, 313, 360, 389, 438, 486, 506, 526, 586, 588, 595, 610, 654, 667, 687, 691], "ζ = 1/2": [60, 61, 87, 105, 126, 133, 220, 232, 237, 249, 254, 279, 310, 368, 384, 447, 475, 492, 559, 573, 574, 605, 617, 650, 676, 678, 696]}, "(0, 0, ζ)": {"ζ = 0": [0, 0, 0, 90, 91, 156, 209, 224, 225, 261, 288, 333, 335, 351, 352, 431, 442, 503, 503, 551, 551, 570, 647, 679, 681, 699, 702], "ζ = 1/4*": [35, 36, 67, 85, 86, 155, 209, 221, 222, 260, 285, 334, 336, 351, 353, 431, 442, 504, 508, 552, 554, 571, 647, 676, 678, 696, 709], "ζ = 1/2": [58, 58, 73, 74, 101, 150, 209, 218, 218, 258, 280, 335, 337, 352, 353, 432, 443, 508, 509, 556, 557, 572, 646, 673, 674, 696, 713]}}, "density_of_states": {"bin_width_cm-1": 40, "percent_of_modes": [0, 8, 9, 4, 3, 8, 9, 5, 4, 6, 0, 7, 4, 5, 8, 4, 10, 7]}, "mean_frequency_cm-1": 376, "mean_frequency_by_element_cm-1": {"Ba": 91, "Rh": 274, "As": 282, "O": 455}, "debye_temperature_of_the_mean_frequency_K": 720, "widest_gap_cm-1": 39, "branch_groups": [{"branches": 15, "range_cm-1": [0, 392], "kinetic_energy_percent": {"O": 46, "Ba": 20, "As": 17, "Rh": 16}}, {"branches": 12, "range_cm-1": [431, 713], "kinetic_energy_percent": {"O": 92}}], "zero_point_energy_meV_per_atom": 69.8, "vibrational_free_energy_meV_per_atom": {"50 K": 70, "100 K": 68, "200 K": 58, "298 K": 41, "600 K": -45, "1000 K": -214}, "vibrational_entropy_J_per_K_mol_atoms": {"50 K": 1.8, "100 K": 5.5, "200 K": 13.0, "298 K": 19.6, "600 K": 34.3, "1000 K": 46.3}, "isochoric_heat_capacity_J_per_K_mol_atoms": {"50 K": 3.4, "100 K": 7.6, "200 K": 14.4, "298 K": 18.5, "600 K": 22.9, "1000 K": 24.2}, "isochoric_specific_heat_at_298_K_J_per_g_K": 0.405, "mean_on_site_force_constant_N_per_m": {"Ba": 80, "Rh": 640, "As": 462, "O": 228}, "rms_displacement_along_one_axis_at_298_K_Å": {"Ba": 0.093, "Rh": 0.067, "As": 0.07, "O": 0.09}, "rms_displacement_along_one_axis_at_0_K_Å": {"Ba": 0.039, "Rh": 0.031, "As": 0.035, "O": 0.056}, "rms_displacement_by_axis_at_298_K_Å": {"Ba": {"c": 0.077, "perpendicular to c": 0.101}, "Rh": {"c": 0.077, "perpendicular to c": 0.062}, "As": {"c": 0.08, "perpendicular to c": 0.064}, "O": {"c": 0.094, "perpendicular to c": 0.089}}}, "ground_state": {"method": "r²SCAN", "program": "dft", "energy_above_hull_meV_per_atom": 96, "magnetic_order": "antiferromagnetic"}, "notes_on_the_results": {"notes": ["For the interpolation, each force constant, apart from the dipoles' part, which is summed by Ewald's method, is shared among its pair's periodic images, with weights that fall as the seventh power of their distance, and the shares are then adjusted to meet Born and Huang's conditions of rotational invariance and zero stress. That leaves the modes at the superlattice's own wavevectors as they were calculated.", "The zone's boundary is listed only where a wave doubles the cell. The softest mode there has 41% of its kinetic energy on Ba, 26% on O, 19% on Rh and 14% on As, and moves the atoms mostly perpendicular to c. O moves furthest.", "The forces are those of its calculated antiferromagnetic order at 0 K.", "The dispersion's lines are in the reciprocal axes of the conventional cell, and run from Γ up to the wave that doubles the primitive cell. A point with * is interpolated, which is least sure for the lowest branches, and can make a real mode imaginary, or an imaginary one real. At ζ = 0 the longitudinal modes have their shift for that direction. The moments make some equivalent directions unlike. Each line is only one of those, and its indices don't say which.", "The remaining notes are on the crystal's structure and ground state.", "Without a U, the gap in r²SCAN of a compound with moments on an open d shell can be several times too narrow.", "The ground state leaves out spin–orbit coupling, which is strong on Rh, and can change or remove the moments, and with them the order and any gap."]}, "run_times": {"this_property": ["r²SCAN single point, 128 runs (spin-polarised): from 25 s (18 atoms, 192 k-points) to 4.7 min (36 atoms, 96 k-points) on 16 vCPUs, summing to 3.5 h.", "PBEsol+U single point, 4 runs (18 atoms, spin-polarised): from 18 s (24 k-points, light settings) to 33 s (36 k-points) on 4 vCPUs (Intel Xeon), summing to 1.7 min.", "PBEsol+U single point, 2 runs (18 atoms, spin-polarised): 14 s (150 k-points) and 48 s (192 k-points) on 16 vCPUs.", "PBEsol+U search for the lowest filling of the orbitals, 2 runs (18 atoms, 12 k-points, spin-polarised, light settings): 16 to 23 s each on 4 vCPUs (Intel Xeon).", "PBEsol+U relaxation (18 atoms, 72 k-points, spin-polarised, 6 steps): 44 s on 16 vCPUs (Intel Xeon).", "PBEsol+U single point with band energies, 3 runs (18 atoms, 150 k-points, spin-polarised): from 41 s (bands at 10 k-points) to 80 s (bands at 175 k-points) on 16 vCPUs (Intel Xeon), summing to 2.8 min.", "PBEsol+U DFPT permittivity and Born charges with their ground state (18 atoms, 150 k-points, further k-points of its own for the field's response, spin-polarised): 2.0 min on 16 vCPUs (AMD EPYC).", "phonopy, phonon spectrum and thermal properties from given force constants (9 atoms): 3 s on 4 vCPUs (AMD EPYC).", "phonopy, phonon spectrum and thermal properties from given force constants (9 atoms): 20 s on 1 vCPU (Intel Xeon).", "phonopy, phonon density of states from given force constants (9 atoms): 8 s on 1 vCPU (Intel Xeon).", "phonopy, phonon dispersion from given force constants (9 atoms): 1 s on 1 vCPU (Intel Xeon).", "Together these used 57 vCPU-hours."]}}